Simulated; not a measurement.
{"formula": "Sr3Zn4Ge4", "space_group": "Immm", "property": "electric field gradients and quadrupole couplings", "method": {"name": "r²SCAN", "program": "dft", "known_error": "In our tests on 74 crystals, 83 quadrupole couplings of various elements lay typically 10% from the measured ones, and within 25% four times in five, though small ones can be far off."}, "notes": ["The gradients are for atoms at rest. Vzz is the tensor's principal value of largest size. A coupling is the size of eQVzz/h, for the isotope's tabulated quadrupole moment Q (Stone, IAEA, INDC(NDS)-0833, 2021). A site's number counts its element's sites in the structure's order."], "caution": "Some of these results are doubtful; see the notes after them.", "values": {"sites": {"Sr1": {"Vzz_1e21_V_per_m2": -3.68, "asymmetry": 0.08, "isotope": "87Sr", "quadrupole_coupling_size_MHz": 27.2, "highest_NQR_line_MHz": 4.53}, "Sr2": {"Vzz_1e21_V_per_m2": 2.31, "asymmetry": 0.84, "isotope": "87Sr", "quadrupole_coupling_size_MHz": 17.0, "highest_NQR_line_MHz": 2.67}, "Zn": {"Vzz_1e21_V_per_m2": -2.53, "asymmetry": 0.96, "Vzz_axis": "at 16° to its shortest bond (to Ge)", "isotope": "67Zn", "quadrupole_coupling_size_MHz": 7.45, "highest_NQR_line_MHz": 1.98}, "Ge1": {"Vzz_1e21_V_per_m2": -11.8, "asymmetry": 0.5, "isotope": "73Ge", "quadrupole_coupling_size_MHz": 55.7, "highest_NQR_line_MHz": 9.09}, "Ge2": {"Vzz_1e21_V_per_m2": -7.57, "asymmetry": 0.86, "isotope": "73Ge", "quadrupole_coupling_size_MHz": 35.9, "highest_NQR_line_MHz": 5.61}}}, "structure": {"cell": {"a": 4.68, "b": 6.855, "c": 14.71}, "sites": [["Sr", "2a", 0, 0, 0], ["Sr", "4j", 0.5, 0, 0.3715], ["Zn", "8l", 0, 0.3105, 0.336], ["Ge", "4h", 0, 0.1838, 0.5], ["Ge", "4i", 0, 0, 0.22]], "relaxed_in": "r²SCAN", "starting_structure": "a calculated one from the Alexandria database"}, "ground_state": {"method": "r²SCAN", "program": "dft", "energy_above_hull_meV_per_atom": 64, "magnetic_order": "none"}, "notes_on_the_results": {"notes": ["At Sr1, Sr2, Ge1 and Ge2, a coarser mesh of k-points may change the gradient by up to a quarter, or by 0.04 × 10²¹ V/m² where it is small.", "Where the asymmetry is near 1, Vzz's sign and axis say little.", "The remaining notes are on the crystal's structure and ground state.", "Another structure of this formula, one from Alexandria in space group Immm too but with its atoms arranged differently, lies 59 meV per atom below the crystal."]}, "run_times": {"this_property": ["r²SCAN single point with electric field gradients, 2 runs (11 atoms): 11 s (432 k-points) and 15 s (960 k-points) on 16 vCPUs."]}}